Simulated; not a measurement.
{"formula": "RbLiMoO4", "space_group": "Cc", "property": "Pockels effect", "method": {"name": "r²SCAN perturbation theory for χ⁽²⁾, the Raman tensors, the Born charges and the vibrations at Γ, in a clamped cell at 0 K and at low optical frequency", "program": "The DFT code, with our own scripts for combining those by Veithen, Gonze and Ghosez's formula", "known_error": "In our tests on ten bulk crystals with gaps over 1.5 eV in r²SCAN, a main entry was typically 16% from the measured one and 0.6 to 1.3 times it, but three or four times off against films of AlN and GaN, and other entries were rougher."}, "notes": ["r is in Voigt's notation, with x along a, y along b and z normal to both. Symmetry gives the entries that aren't listed, and all change sign in the inverted crystal.", "Each largest value is over all polarisations of the light and directions of the field. The field's sense, which isn't given, is the one that makes r positive, and its parts' signs follow that.", "A field E changes the refractive index n by −n³rE/2.", "The electrons' and the ions' parts are given for the six largest entries only.", "The remaining notes are on the crystal's structure and ground state.", "In a wide-gap oxide of Ti, V, Nb, Ta, Mo or W, the gap in r²SCAN is typically 0 to 15% below the measured edge of absorption, by our tests."], "values": {"largest_r_pm_per_V": 1.67, "largest_n3r_pm_per_V": 6.74, "largest_n3r_over_the_permittivity_along_the_field_pm_per_V": 1.29, "of_the_largest_r": {"light_polarised": "at θ = 26° from z and φ = 180° from x", "field": "at θ = 1° from z and φ = 180° from x", "electrons_part_pm_per_V": 1.08, "ions_part_pm_per_V": 0.59, "clamped_permittivity_along_the_field": 5.24, "vibrations_that_give_most": [{"frequency_cm-1": 83, "part_pm_per_V": 0.37, "kinetic_energy": "44% on O, 43% on Rb and 11% on Mo"}, {"frequency_cm-1": 840, "part_pm_per_V": -0.28, "kinetic_energy": "80% on O and 20% on Mo"}, {"frequency_cm-1": 341, "part_pm_per_V": 0.22, "kinetic_energy": "76% on O and 19% on Mo"}]}, "of_the_largest_n3r_over_the_permittivity": {"light_polarised": "along c", "field": "at θ = 10° from z and φ = 180° from x", "refractive_index": 1.591, "r_pm_per_V": 1.66, "electrons_part_pm_per_V": 1.12, "ions_part_pm_per_V": 0.54, "clamped_permittivity_along_the_field": 5.16, "vibrations_that_give_most": [{"frequency_cm-1": 83, "part_pm_per_V": 0.37, "kinetic_energy": "44% on O, 43% on Rb and 11% on Mo"}, {"frequency_cm-1": 846, "part_pm_per_V": -0.27, "kinetic_energy": "80% on O and 20% on Mo"}]}, "r_pm_per_V": {"r62": 1.21, "r33": 1.19, "r53": -0.99, "r31": -0.74, "r51": -0.72, "r23": -0.63, "r21": 0.48, "r13": -0.34, "r42": -0.3, "r11": 0.07}, "electrons_parts_pm_per_V": {"r62": 0.68, "r33": 0.9, "r53": -0.56, "r31": -0.56, "r51": -0.48, "r23": -0.33}, "ions_parts_pm_per_V": {"r62": 0.53, "r33": 0.29, "r53": -0.43, "r31": -0.18, "r51": -0.24, "r23": -0.31}, "refractive_indices_for_light_polarised": {"at θ = 78° from z and φ = 180° from x": 1.587, "along b": 1.592, "at θ = 12° from z and φ = 0° from x": 1.593}}, "structure": {"cell": {"a": 9.717, "b": 5.668, "c": 10.034, "beta": 111.07}, "sites": [["Rb", "4a", 0, 0.2187, 0], ["Li", "4a", 0.1194, 0.2407, 0.3708], ["Mo", "4a", 0.2444, 0.2499, 0.7468], ["O", "4a", 0.1152, 0.0594, 0.7783], ["O", "4a", 0.2022, 0.4546, 0.2739], ["O", "4a", 0.236, 0.2118, 0.5693], ["O", "4a", 0.4243, 0.1851, 0.8661]], "relaxed_in": "r²SCAN", "starting_structure": "a calculated one from the Materials Project"}, "ground_state": {"method": "r²SCAN", "program": "dft", "energy_above_hull_meV_per_atom": 0, "magnetic_order": "none"}, "notes_on_the_results": {"notes": ["The electrons' response keeps r²SCAN's own gap, which is about 5.0 eV on its k-mesh, though a mesh can miss the band edges. The cell is clamped, as above its acoustic resonances, so the part that a piezoelectric strain adds is left out.", "The product n³r is largest for about the same light and field as r."]}, "run_times": {"this_property": ["r²SCAN DFPT Raman tensors and χ⁽²⁾ with their ground state (14 atoms, 18 k-points, 32-point k-mesh for the density and further k-points of its own for the field's response): 34 s on 16 vCPUs (AMD EPYC).", "r²SCAN DFPT Γ-point phonons, permittivity and Born charges with their ground state (14 atoms, 32 k-points, further k-points of its own for the field's response): 32 s on 16 vCPUs (AMD EPYC).", "Together these used 18 vCPU-minutes."]}}